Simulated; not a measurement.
{"formula": "AgO", "space_group": "P2_1/c", "property": "infrared spectrum", "method": {"name": "r²SCAN, from the harmonic vibrations at Γ and the Born charges", "program": "dft", "known_error": "In our tests of r²SCAN on 200 measured infrared and Raman lines of 41 crystals, half of the frequencies were within 1.6% and nine in ten within 7%, soft ones worst, but no intensity was compared with a measurement."}, "notes": ["By symmetry, the optical modes are 3Ag + 3Bg, seen in Raman spectra alone; and 8Au + 7Bu, seen in infrared spectra alone.", "The lines are at their harmonic, transverse frequencies. Stability away from Γ wasn't calculated. Intensities are areas, averaged over directions and for a mole of the formula as it's written. A relative one has the largest as 100, and is null where symmetry forbids the line. Brackets give the direction of the field that is absorbed. Only the main shares of the kinetic energy are given. A line with no motion named may still stretch bonds."], "caution": "Some of these results are doubtful; see the notes after them.", "structure": {"cell": {"a": 5.797, "b": 3.529, "c": 5.535, "beta": 107.12}, "sites": [["Ag", "2a", 0, 0, 0], ["Ag", "2d", 0.5, 0, 0.5], ["O", "4e", 0.2068, 0.1685, 0.7803]], "relaxed_in": "r²SCAN", "starting_structure": "a measured one from the Crystallography Open Database"}, "values": {"infrared_active_lines": 15, "strongest_line_cm-1": null}, "ground_state": {"method": "r²SCAN", "program": "dft", "energy_above_hull_meV_per_atom": 0, "magnetic_order": "none"}, "notes_on_the_results": {"notes": ["In r²SCAN the gap is only 0.16 eV, under the 0.3 eV that we ask of an infrared spectrum. So the spectrum's numbers are only as calculated, and none but the number of lines counts as a value.", "The Born charges, as means over directions and each element's atoms, are 1.74 for Ag and −1.74 for O.", "The remaining notes are on the crystal's structure and ground state.", "In r²SCAN, a gap as narrow as this crystal's is often half the real one, or less."]}, "run_times": {"this_property": ["r²SCAN DFPT Γ-point phonons, permittivity and Born charges with their ground state (8 atoms, 336 k-points, 1,792-point k-mesh for the field's response in a reduced basis): 16 min on 16 vCPUs (AMD EPYC)."]}}